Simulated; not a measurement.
{"formula": "MgZr2Ga9", "space_group": "P4/mmm", "property": "electric field gradients and quadrupole couplings", "method": {"name": "r²SCAN", "program": "dft", "known_error": "In our tests on 74 crystals, 83 quadrupole couplings of various elements lay typically 10% from the measured ones, and within 25% four times in five, though small ones can be far off."}, "notes": ["The gradients are for atoms at rest. Vzz is the tensor's principal value of largest size. A coupling is the size of eQVzz/h, for the isotope's tabulated quadrupole moment Q (Stone, IAEA, INDC(NDS)-0833, 2021). A site's number counts its element's sites in the structure's order."], "caution": "Some of these results are doubtful; see the notes after them.", "values": {"sites": {"Mg": {"Vzz_1e21_V_per_m2": 0.53, "asymmetry": 0.0, "isotope": "25Mg", "quadrupole_coupling_size_MHz": 2.54, "highest_NQR_line_MHz": 0.763}, "Zr": {"Vzz_1e21_V_per_m2": 0.2, "asymmetry": 0.0, "isotope": "91Zr", "quadrupole_coupling_size_MHz": 0.859, "highest_NQR_line_MHz": 0.258}, "Ga1": {"Vzz_1e21_V_per_m2": 2.49, "asymmetry": 0.0, "Vzz_axis": "along c", "isotope": "69Ga", "quadrupole_coupling_size_MHz": 10.3, "highest_NQR_line_MHz": 5.14}, "Ga2": {"Vzz_1e21_V_per_m2": 8.09, "asymmetry": 0.09, "Vzz_axis": "at right angles to c", "isotope": "69Ga", "quadrupole_coupling_size_MHz": 33.5, "highest_NQR_line_MHz": 16.8}, "Ga3": {"Vzz_1e21_V_per_m2": 8.62, "asymmetry": 0.0, "Vzz_axis": "along c", "isotope": "69Ga", "quadrupole_coupling_size_MHz": 35.6, "highest_NQR_line_MHz": 17.8}, "Ga4": {"Vzz_1e21_V_per_m2": 5.35, "asymmetry": 0.04, "Vzz_axis": "at right angles to c", "isotope": "69Ga", "quadrupole_coupling_size_MHz": 22.1, "highest_NQR_line_MHz": 11.1}}}, "structure": {"cell": {"a": 4.072, "c": 12.475}, "sites": [["Mg", "1a", 0, 0, 0], ["Zr", "2g", 0, 0, 0.3387], ["Ga", "1c", 0.5, 0.5, 0], ["Ga", "2e", 0, 0.5, 0.5], ["Ga", "2h", 0.5, 0.5, 0.333], ["Ga", "4i", 0, 0.5, 0.1649]], "relaxed_in": "r²SCAN", "starting_structure": "a calculated one from the Alexandria database"}, "ground_state": {"method": "r²SCAN", "program": "dft", "energy_above_hull_meV_per_atom": 71, "magnetic_order": "none"}, "notes_on_the_results": {"notes": ["By Löwdin's projections, Ga2's p orbital along the axis of Vzz holds 0.59 electrons, and the two across it 0.76 each on average; Ga3's p orbital along the axis of Vzz holds 0.57 electrons, and the two across it 0.75 each on average; Ga4's p orbital along the axis of Vzz holds 0.60 electrons, and the two across it 0.78 each on average. These counts move charge from anions to cations, so they compare only between sites with like neighbours, and to about 0.03 electron. In our tests an imbalance of under 0.2 electron followed the gradient poorly.", "At Mg and Zr, a coarser mesh of k-points may change the gradient by up to a quarter, or by 0.04 × 10²¹ V/m² where it is small."]}, "run_times": {"this_property": ["r²SCAN single point with electric field gradients (12 atoms, 968 k-points): 9 s on 16 vCPUs (AMD EPYC).", "r²SCAN single point with electric field gradients (12 atoms, 432 k-points): 20 s on 4 vCPUs (AMD EPYC).", "r²SCAN single point (12 atoms, 432 k-points): 29 s on 4 vCPUs (AMD EPYC).", "Together these used 5.7 vCPU-minutes."]}}